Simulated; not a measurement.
{"formula": "NH6PO4", "space_group": "I-42d", "property": "band gap under pressure", "method": {"name": "r²SCAN, from cells of slightly less and more volume with the shape and atoms relaxed, at 0 K", "program": "dft", "known_error": "In our tests of r²SCAN on nine mostly stiff crystals without moments, the gap's dE/d ln V was on average 1.0 eV from the measured one and its dE/dP 7 meV per GPa, though a soft crystal's error per GPa can be many times that."}, "notes": ["The remaining notes are on the crystal's structure and ground state.", "The gap in r²SCAN is typically 20 to 30% too narrow, by our tests."], "caution": "Some of these results are doubtful; see the notes after them.", "structure": {"cell": {"a": 7.371, "c": 7.633}, "sites": [["N", "4a", 0, 0, 0], ["H", "8d", 0.3551, 0.25, 0.125], ["H", "16e", 0.0185, 0.6136, 0.3264], ["P", "4b", 0, 0, 0.5], ["O", "16e", 0.0881, 0.6493, 0.8632]], "relaxed_in": "r²SCAN", "starting_structure": "a calculated one from the Materials Project"}, "values": {"gap_slope_with_pressure_meV_per_GPa": 141, "gap_slope_with_log_volume_eV": -4.6, "least_direct_gap_slope_with_log_volume_eV": -4.74, "hydrostatic_bulk_modulus_GPa": 32.6}, "measured": ["Measured: bulk modulus 27.6 GPa (tetragonal, single crystal, 293 K, Reuss value from single-crystal elastic constants).", "Measured: bulk modulus 27.9 GPa."], "ground_state": {"method": "r²SCAN", "program": "dft", "energy_above_hull_meV_per_atom": 6, "band_gap_eV": 6.22, "magnetic_order": "none"}, "notes_on_the_results": {"notes": ["With 2% less and more volume (steps of 0.02 in ln V), and the shape and atoms relaxed, the pressure changes by +0.70 and −0.61 GPa, which is a bulk modulus of 32.6 GPa. Each 1% of volume changes a by 0.07% and c by 0.86%.", "The r²SCAN gap changes by +92 meV when squeezed and by −92 meV when stretched, so dE/d ln V is −4.60 eV and dE/dP is 141.1 meV per GPa.", "The least direct gap changes by +94 meV when squeezed and by −96 meV when stretched, so its dE/d ln V is −4.74 eV and its dE/dP is 145.4 meV per GPa.", "A small strain leads to a lower energy, so the structure may be unstable, and these results are for it with its symmetry kept.", "The remaining notes are on the crystal's structure and ground state.", "The crystal lies 6 meV per atom above another structure of this formula, one from the Materials Project in space group Fdd2, made of separate H₂PO₄ and NH₄ groups."]}, "run_times": {"this_property": ["r²SCAN relaxation in a fixed cell, 5 runs (24 atoms, 192 k-points): from 8 s (1 step) to 19 s (4 steps) on 16 vCPUs (AMD EPYC), summing to 60 s.", "r²SCAN single point with band energies, 3 runs (24 atoms, 45 k-points, bands at 39 k-points): 14 to 18 s each on 4 vCPUs (AMD EPYC), summing to 47 s.", "Together these used 19 vCPU-minutes."]}}